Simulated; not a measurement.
{"formula": "MgSc2HfS6", "space_group": "R3", "property": "large polarons", "method": {"name": "r²SCAN, by Fröhlich's model and Feynman's solution of it, from the band masses, the Born charges and the vibrations at Γ", "program": "dft", "known_error": "In our tests on six simple semiconductors and halides, the electrons' coupling lay within 20% of the value that follows from measurements in five (listed by Devreese, arXiv:cond-mat/0004497) and was half of it in CuCl (whose measured phonon we took from memory), and holes, edges of d or f bands and compounds of Pb, Bi or Po weren't tested."}, "notes": ["Spin–orbit coupling is left out. Where an edge is made of the levels of Hf, other than s levels, it can change that carrier's mass severalfold, and the other values change with the mass.", "Masses are in electron masses, at the polar phonons' energy from each band edge, and α is the Fröhlich coupling. The model leaves out short-range forces, which can trap a carrier whatever its α.", "Here k is in the reciprocal vectors of the cell that is given.", "The remaining notes are on the crystal's structure and ground state.", "The gap in r²SCAN is typically 20 to 30% too narrow, by our tests."], "values": {"electron_frohlich_coupling": 1.91, "electron_polaron_binding_meV": 87, "electron_polaron_mass_m_e": 1.9, "hole_frohlich_coupling": 1.33, "hole_polaron_binding_meV": 60, "hole_polaron_mass_m_e": 0.89, "mean_longitudinal_polar_phonon_meV": 44}, "structure": {"cell": {"a": 6.434, "c": 17.585}, "sites": [["Mg", "3a", 0, 0, 0], ["Sc", "3a", 0, 0, 0.195], ["Sc", "3a", 0, 0, 0.6977], ["Hf", "3a", 0, 0, 0.5061], ["S", "9b", 0.009, 0.3179, 0.1008], ["S", "9b", 0.0296, 0.6725, 0.2673]], "relaxed_in": "r²SCAN", "starting_structure": "a calculated one from the Alexandria database"}, "ground_state": {"method": "r²SCAN", "program": "dft", "energy_above_hull_meV_per_atom": 51, "magnetic_order": "none"}, "notes_on_the_results": {"notes": ["ε∞ is 7.09 and ε₀ is 20.9, and 1/ε∞ − 1/ε₀, as a mean over directions, is 0.0930. The longitudinal polar modes that screen most lie between 30 and 49 meV.", "Electrons, at the zone-boundary point k = (0, 0.5, 1): the conductivity mass is 1.2, and α uses ⟨√m⟩² = 1.3. Summed over the polar modes, α is 1.91, and with a mean phonon of 44 meV the length √(ħ/2mω) is 8.0 Å. The polaron is bound by 86.9 meV, and its mass is 1.9. With the band's anisotropy, the coupling adds to the polaron's mass, to first order, as α = 2.58 would in a round band. By direction and band, the masses run from about 0.44 to 5.8 or more, so one mass stands for them only roughly. Another valley at Γ, 0.14 eV further from the gap, is left out.", "Holes, at Γ: the conductivity mass is 0.67, and α uses ⟨√m⟩² = 0.66. Summed over the polar modes, α is 1.33, and with a mean phonon of 44 meV the length √(ħ/2mω) is 11.4 Å. The polaron is bound by 60.1 meV, and its mass is 0.89. With the band's anisotropy, the coupling adds to the polaron's mass, to first order, as α = 1.56 would in a round band. By direction and band, the masses run from about 0.23 to 1.1 or more, so one mass stands for them only roughly.", "Each band within 0.12 eV of an edge is calculated out to 0.4 Å⁻¹ from it, and interpolated smoothly between the calculated directions. The conductivity mass is from the carriers' mean squared speed in those bands, by Boltzmann's weights. Their kT is set to two fifths of the phonons' energy, so that a parabolic band's current would be carried at that energy.", "For the coupling and the range of masses, a band is taken as a parabola in each direction, which understates α and the polaron's mass where it flattens further out. Where it doesn't reach the phonons' energy, the parabola is fitted where it comes nearest to that, and is rough. In the coupling, a split-off band counts by its Boltzmann factor at 300 K, or is left out if it's over 0.04 eV away and flat in some direction. A polaron's mass is the conductivity mass times the factor that Feynman's whole solution gives for the ellipsoid that best fits its band."]}, "run_times": {"this_property": ["r²SCAN DFPT Γ-point phonons, permittivity and Born charges with their ground state (10 atoms, 81 k-points, further k-points of its own for the field's response): 23 s on 16 vCPUs (Intel Xeon).", "r²SCAN single point with band energies (10 atoms, 4×4×4 k-mesh, bands at 189 k-points): 11 s on 16 vCPUs (Intel Xeon).", "r²SCAN single point with band energies, 3 runs (10 atoms, 4×4×4 k-mesh): from 9 s (bands at 3 k-points) to 33 s (bands at 77 k-points) on 4 vCPUs (Intel Xeon), summing to 54 s.", "Together these used 13 vCPU-minutes."]}}